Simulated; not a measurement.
{"formula": "SrCoGa", "space_group": "P4/nmm", "property": "relaxed structure and formation energy", "method": {"name": "r²SCAN+rVV10", "program": "dft"}, "notes": ["A learned potential took the relaxation's first steps, and DFT finished it. No distortion of lower symmetry was looked for, except any that an order of spins or orbitals brings, so the crystal may be unstable against one.", "The hull is built from a list of measured and predicted phases of these elements, in the same method. Most of those were relaxed by a learned potential and then loosely by DFT, which in a few left the potential's cell as it was.", "In our tests the cohesive energies of 22 transition metals missed by 0.4 eV per atom on average, and a compound carries its elements' errors in proportion.", "The states at the Fermi level are averaged over about 0.1 eV.", "Our list of phases has no other structure of this formula, so none was compared.", "r²SCAN puts the magnetic metals Cr, Fe and Co too low in energy beside many of their compounds, so one that has been made can seem unstable, most of all where that element is among its competing phases. In our tests, the formation energies of CoSb, Co₂P, Zr₂Co, HfCo₂, FeGe, FeSi and Cr₃Si lay about 0.1 to 0.2 eV per atom above measured ones, but those of Pt's alloys with Cr or Fe (CrPt₃, FePt, FePt₃ and Fe₃Pt) lay about as far below.", "r²SCAN+rVV10 can give a metal moments that are too large, or that the real one lacks, and can choose the wrong order."], "values": {"formation_energy_eV_per_atom": -0.186, "energy_above_hull_meV_per_atom": 150, "cohesive_energy_eV_per_atom": 3.51, "band_gap_eV": 0.0, "states_at_fermi_level_per_eV_per_atom": 0.72, "unenhanced_sommerfeld_coefficient_mJ_per_K2_per_mol_of_atoms": 1.69, "density_g_per_cm3": 5.31, "volume_Å3_per_atom": 22.54, "magnetic_order": "antiferromagnetic", "kind_of_order_is_decided_in_this_method": true, "net_moment_μB_per_formula_unit": 0.0, "dimensions_of_bonding": 3, "is_polar": false, "nearest_neighbours_Å": {"Co–Ga": 2.46, "Sr–Co": 3.13}, "neighbours": {"Sr": "4 Co at 3.13 Å, 6 Ga (4 at 3.30, 1 at 3.33 and 1 at 3.68 Å) and 4 Sr at 4.03 Å", "Co": "4 Ga at 2.46 Å, 4 Co at 3.11 Å and 4 Sr at 3.13 Å", "Ga": "4 Co at 2.46 Å and 6 Sr (4 at 3.30, 1 at 3.33 and 1 at 3.68 Å)"}, "shortest_distances_of_other_pairs_Å": {"Ga–Ga": 3.81}, "lowest_mixture_of_other_formulas": [{"formula": "Sr8Ga7", "space_group": "P2_13", "share_of_atoms": 0.556, "formation_energy_eV_per_atom": -0.483, "structure_is_from": "the Materials Project"}, {"formula": "Co", "share_of_atoms": 0.333}, {"formula": "SrGa2", "space_group": "P6/mmm", "share_of_atoms": 0.111, "formation_energy_eV_per_atom": -0.605, "structure_is_from": "the Materials Project"}], "energy_above_that_mixture_meV_per_atom": 150}, "structure": {"origin_choice": 2, "cell": {"a": 4.393, "c": 7.01}, "sites": [["Sr", "2c", 0.25, 0.25, 0.3174], ["Co", "2a", 0.75, 0.25, 0], ["Ga", "2c", 0.25, 0.25, 0.8429]], "relaxed_in": "r²SCAN+rVV10", "before_relaxation": {"source": "a calculated one from the Alexandria database", "space_group": "P4/nmm", "origin_choice": 2, "cell": {"a": 4.275, "c": 7.64}, "sites": [["Sr", "2c", 0.25, 0.25, 0.3024], ["Co", "2a", 0.75, 0.25, 0], ["Ga", "2c", 0.25, 0.25, 0.8533]]}}, "notes_on_the_results": {"notes": ["The crystal's strongest bonds, judged by their lengths, formed layers before its relaxation, and now form a three-dimensional network. A bond that joins them, Sr–Ga, has shortened from 4.21 to 3.68 Å.", "The formation energy is relative to fcc Sr (ferromagnetic in r²SCAN+rVV10, unlike the real metal; the moments lower that metal by about 8 meV per Sr atom), ferromagnetic fcc Co (lower in r²SCAN+rVV10 than its usual form) and α-Ga."], "on_the_method": {"known_error": "On compounds with a large volume per atom in our tests, it missed measured formation enthalpies by 0.06 eV per atom and volumes by 1.7% on average. Its competing phases and elements may have used any of our builds. Put on one zero, their energies agreed within 0.13 meV per atom in nine of ten, but about one magnetic run in fifty ended in another state."}}, "run_times": {"relaxation_and_ground_state": ["The learned potential PET-OMat, first guess at the structure, which DFT may not use (6 atoms): 27 s on 4 vCPUs (AMD EPYC).", "r²SCAN+rVV10 single point, 19 runs: from 5 s (6 atoms, 288 k-points, light settings) to 34 s (6 atoms, 640 k-points, spin-polarised) on 4 vCPUs (AMD EPYC), summing to 5.4 min.", "r²SCAN+rVV10 single point, 9 runs (spin-polarised, light settings): from 7 s (12 atoms, 147 k-points) to 16 s (24 atoms, 72 k-points) on 16 vCPUs (AMD EPYC), summing to 96 s.", "r²SCAN+rVV10 relaxation, 10 runs (spin-polarised): from 10 s (6 atoms, 294 k-points, 2 steps) to 23 s (6 atoms, 294 k-points, 7 steps) on 16 vCPUs (AMD EPYC), summing to 2.7 min.", "r²SCAN+rVV10 single point with band energies (6 atoms, 640 k-points, bands at 165 k-points, spin-polarised): 17 s on 16 vCPUs (AMD EPYC).", "Together these used 96 vCPU-minutes."]}}